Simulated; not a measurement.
{"series": "Ions by the loss of X from MoF4X, in the gas", "what_changes": "the ligand X", "about": "These values are gathered from the members' own records, and the series may have further members that aren't given here. A pair of members is compared in the methods that have both. The methods disagree on it if two put it in opposite orders, each by more than any stated margin, and it's otherwise too close to tell if one is within that margin. Signs are counted likewise. A percentage is null where the mean size is within the margin. Agreement between methods doesn't show that they're right.", "quantities": [{"quantity": "the threshold at 0 K of dissociative attachment, with the electron on what is lost, in eV", "methods_and_checks": ["A threshold is the least energy that an electron has to bring for the parts at rest, with no barrier or resonance calculated, and a negative one means that the step gives out energy. Single points in PySCF, in a triple-zeta basis with diffuse functions (quadruple zeta for CCSD(T)), on ωB97X-D3(BJ) structures, with a shared spin–orbit shift and, unless the value is vertical, zero-point energy. A member may never have been made. Each ion has the lowest form that any start reached. Other isomers weren't searched for, and may lie lower. Thresholds of attachment aren't checked against measurements."], "members": [{"member": "e⁻ + MoHF4 → MoF4 + H⁻ (X = H)", "ωB97M-V": 0.97, "PBE0-D3(BJ)": 1.08, "r²SCAN-D4": 1.25, "B2GP-PLYP-D3(BJ)": 1.19, "CCSD(T)": 1.09}, {"member": "e⁻ + MoMeF4 → MoF4 + CH3⁻ (X = Me)", "ωB97M-V": 1.77, "PBE0-D3(BJ)": 1.89, "r²SCAN-D4": 2.07, "B2GP-PLYP-D3(BJ)": 1.9, "CCSD(T)": 1.84}, {"member": "e⁻ + MoF5 → MoF4 + F⁻ (X = F)", "ωB97M-V": 0.62, "PBE0-D3(BJ)": 0.7, "r²SCAN-D4": 1.06, "B2GP-PLYP-D3(BJ)": 0.65, "CCSD(T)": 0.67}, {"member": "e⁻ + MoF4Cl → MoF4 + Cl⁻ (X = Cl)", "ωB97M-V": -1.02, "PBE0-D3(BJ)": -0.87, "r²SCAN-D4": -0.56, "B2GP-PLYP-D3(BJ)": -0.83, "CCSD(T)": -0.88}, {"member": "e⁻ + MoF4(NH2) → MoF4 + NH2⁻ (X = NH2, amido)", "ωB97M-V": 2.26, "PBE0-D3(BJ)": 2.4, "r²SCAN-D4": 2.61, "B2GP-PLYP-D3(BJ)": 2.41, "CCSD(T)": 2.35}, {"member": "e⁻ + MoF4(OH) → MoF4 + OH⁻ (X = OH, hydroxo)", "ωB97M-V": 1.56, "PBE0-D3(BJ)": 1.69, "r²SCAN-D4": 1.98, "B2GP-PLYP-D3(BJ)": 1.66, "CCSD(T)": 1.63}], "agreement": {"margin": 0.05, "all methods": {"on_each_member's_sign": {"agree": 6, "disagree": 0}, "on_each_pair's_order": {"agree": 15, "disagree": 0}}, "PBE0-D3(BJ) against ωB97M-V": {"on_each_member's_sign": {"agree": 6, "disagree": 0}, "on_each_pair's_order": {"agree": 15, "disagree": 0}, "mean_difference": 0.122, "mean_absolute_difference_as_percent_of_the_mean_size": 8.9, "mean_absolute_difference_in_changes_between_members_as_percent_of_their_mean_size": 2.2}, "r²SCAN-D4 against ωB97M-V": {"on_each_member's_sign": {"agree": 6, "disagree": 0}, "on_each_pair's_order": {"agree": 15, "disagree": 0}, "mean_difference": 0.375, "mean_absolute_difference_as_percent_of_the_mean_size": 27.4, "mean_absolute_difference_in_changes_between_members_as_percent_of_their_mean_size": 6.8}, "B2GP-PLYP-D3(BJ) against ωB97M-V": {"on_each_member's_sign": {"agree": 6, "disagree": 0}, "on_each_pair's_order": {"agree": 15, "disagree": 0}, "mean_difference": 0.137, "mean_absolute_difference_as_percent_of_the_mean_size": 10.0, "mean_absolute_difference_in_changes_between_members_as_percent_of_their_mean_size": 6.1}, "CCSD(T) against ωB97M-V": {"on_each_member's_sign": {"agree": 6, "disagree": 0}, "on_each_pair's_order": {"agree": 15, "disagree": 0}, "mean_difference": 0.09, "mean_absolute_difference_as_percent_of_the_mean_size": 6.6, "mean_absolute_difference_in_changes_between_members_as_percent_of_their_mean_size": 3.0}}}, {"quantity": "the threshold at 0 K of dissociative ionisation, in eV", "methods_and_checks": ["A threshold is the least energy that an electron has to bring for the parts at rest, with no barrier or resonance calculated, and a negative one means that the step gives out energy. Single points in PySCF, in a triple-zeta basis with diffuse functions (quadruple zeta for CCSD(T)), on ωB97X-D3(BJ) structures, with a shared spin–orbit shift and, unless the value is vertical, zero-point energy. A member may never have been made. Each ion has the lowest form that any start reached. Other isomers weren't searched for, and may lie lower. The check that follows covers only the members that are marked as within it. On 16 measured thresholds of dissociative ionisation (of halomethanes, three hydrides and three carbonyls), ωB97M-V is off by a mean of 0.25 eV (2.1%), which passes the limit of 3% that was set beforehand, as do its trends."], "members": [{"member": "e⁻ + MoHF4 → MoF4⁺ + H + 2 e⁻ (X = H)", "ωB97M-V": 11.3, "PBE0-D3(BJ)": 11.15, "r²SCAN-D4": 11.13, "B2GP-PLYP-D3(BJ)": 11.16, "CCSD(T)": 11.34}, {"member": "e⁻ + MoMeF4 → MoF4⁺ + CH3 + 2 e⁻ (X = Me)", "ωB97M-V": 11.38, "PBE0-D3(BJ)": 11.3, "r²SCAN-D4": 11.13, "B2GP-PLYP-D3(BJ)": 11.31, "CCSD(T)": 11.42}, {"member": "e⁻ + MoF5 → MoF4⁺ + F + 2 e⁻ (X = F)", "ωB97M-V": 13.51, "PBE0-D3(BJ)": 13.41, "r²SCAN-D4": 13.54, "B2GP-PLYP-D3(BJ)": 13.47, "CCSD(T)": 13.54}, {"member": "e⁻ + MoF4Cl → MoF4⁺ + Cl + 2 e⁻ (X = Cl)", "ωB97M-V": 12.12, "PBE0-D3(BJ)": 12.13, "r²SCAN-D4": 12.2, "B2GP-PLYP-D3(BJ)": 12.14, "CCSD(T)": 12.17}, {"member": "e⁻ + MoF4(NH2) → MoF4⁺ + NH2 + 2 e⁻ (X = NH2, amido)", "ωB97M-V": 12.49, "PBE0-D3(BJ)": 12.42, "r²SCAN-D4": 12.33, "B2GP-PLYP-D3(BJ)": 12.52, "CCSD(T)": 12.6}, {"member": "e⁻ + MoF4(OH) → MoF4⁺ + OH + 2 e⁻ (X = OH, hydroxo)", "ωB97M-V": 12.83, "PBE0-D3(BJ)": 12.75, "r²SCAN-D4": 12.79, "B2GP-PLYP-D3(BJ)": 12.86, "CCSD(T)": 12.94}], "agreement": {"margin": 0.05, "all methods": {"on_each_member's_sign": {"agree": 6, "disagree": 0}, "on_each_pair's_order": {"agree": 14, "disagree": 0, "too_close_to_tell": 1}}, "PBE0-D3(BJ) against ωB97M-V": {"on_each_member's_sign": {"agree": 6, "disagree": 0}, "on_each_pair's_order": {"agree": 15, "disagree": 0}, "mean_difference": -0.0783, "mean_absolute_difference_as_percent_of_the_mean_size": 0.7, "mean_absolute_difference_in_changes_between_members_as_percent_of_their_mean_size": 5.6}, "r²SCAN-D4 against ωB97M-V": {"on_each_member's_sign": {"agree": 6, "disagree": 0}, "on_each_pair's_order": {"agree": 14, "disagree": 0, "too_close_to_tell": 1}, "mean_difference": -0.085, "mean_absolute_difference_as_percent_of_the_mean_size": 1.0, "mean_absolute_difference_in_changes_between_members_as_percent_of_their_mean_size": 15.0}, "B2GP-PLYP-D3(BJ) against ωB97M-V": {"on_each_member's_sign": {"agree": 6, "disagree": 0}, "on_each_pair's_order": {"agree": 15, "disagree": 0}, "mean_difference": -0.0283, "mean_absolute_difference_as_percent_of_the_mean_size": 0.4, "mean_absolute_difference_in_changes_between_members_as_percent_of_their_mean_size": 7.7}, "CCSD(T) against ωB97M-V": {"on_each_member's_sign": {"agree": 6, "disagree": 0}, "on_each_pair's_order": {"agree": 15, "disagree": 0}, "mean_difference": 0.0633, "mean_absolute_difference_as_percent_of_the_mean_size": 0.5, "mean_absolute_difference_in_changes_between_members_as_percent_of_their_mean_size": 3.9}}}, {"quantity": "the threshold at 0 K of dissociative attachment, with the electron on what remains, in eV", "methods_and_checks": ["A threshold is the least energy that an electron has to bring for the parts at rest, with no barrier or resonance calculated, and a negative one means that the step gives out energy. Single points in PySCF, in a triple-zeta basis with diffuse functions (quadruple zeta for CCSD(T)), on ωB97X-D3(BJ) structures, with a shared spin–orbit shift and, unless the value is vertical, zero-point energy. A member may never have been made. Each ion has the lowest form that any start reached. Other isomers weren't searched for, and may lie lower. Thresholds of attachment aren't checked against measurements."], "members": [{"member": "e⁻ + MoHF4 → MoF4⁻ + H (X = H)", "ωB97M-V": -0.71, "PBE0-D3(BJ)": -0.66, "r²SCAN-D4": -0.29, "B2GP-PLYP-D3(BJ)": -0.7, "CCSD(T)": -0.73}, {"member": "e⁻ + MoMeF4 → MoF4⁻ + CH3 (X = Me)", "ωB97M-V": -0.63, "PBE0-D3(BJ)": -0.51, "r²SCAN-D4": -0.29, "B2GP-PLYP-D3(BJ)": -0.55, "CCSD(T)": -0.64}, {"member": "e⁻ + MoF5 → MoF4⁻ + F (X = F)", "note": "CCSD(T) is unsure, since its triples move it by 0.65 eV for this value.", "ωB97M-V": 1.5, "PBE0-D3(BJ)": 1.6, "r²SCAN-D4": 2.13, "B2GP-PLYP-D3(BJ)": 1.61, "CCSD(T)": 1.47}, {"member": "e⁻ + MoF4Cl → MoF4⁻ + Cl (X = Cl)", "note": "CCSD(T) is unsure, since its triples move it by 0.68 eV for this value.", "ωB97M-V": 0.11, "PBE0-D3(BJ)": 0.33, "r²SCAN-D4": 0.78, "B2GP-PLYP-D3(BJ)": 0.28, "CCSD(T)": 0.11}, {"member": "e⁻ + MoF4(NH2) → MoF4⁻ + NH2 (X = NH2, amido)", "note": "CCSD(T) is unsure, since its triples move it by 0.60 eV for this value.", "ωB97M-V": 0.48, "PBE0-D3(BJ)": 0.62, "r²SCAN-D4": 0.92, "B2GP-PLYP-D3(BJ)": 0.66, "CCSD(T)": 0.53}, {"member": "e⁻ + MoF4(OH) → MoF4⁻ + OH (X = OH, hydroxo)", "note": "CCSD(T) is unsure, since its triples move it by 0.65 eV for this value.", "ωB97M-V": 0.82, "PBE0-D3(BJ)": 0.95, "r²SCAN-D4": 1.37, "B2GP-PLYP-D3(BJ)": 1.0, "CCSD(T)": 0.87}], "agreement": {"margin": 0.05, "all methods": {"on_each_member's_sign": {"agree": 6, "disagree": 0}, "on_each_pair's_order": {"agree": 14, "disagree": 0, "too_close_to_tell": 1}}, "PBE0-D3(BJ) against ωB97M-V": {"on_each_member's_sign": {"agree": 6, "disagree": 0}, "on_each_pair's_order": {"agree": 15, "disagree": 0}, "mean_difference": 0.127, "mean_absolute_difference_as_percent_of_the_mean_size": 17.9, "mean_absolute_difference_in_changes_between_members_as_percent_of_their_mean_size": 6.2}, "r²SCAN-D4 against ωB97M-V": {"on_each_member's_sign": {"agree": 6, "disagree": 0}, "on_each_pair's_order": {"agree": 14, "disagree": 0, "too_close_to_tell": 1}, "mean_difference": 0.508, "mean_absolute_difference_as_percent_of_the_mean_size": 71.8, "mean_absolute_difference_in_changes_between_members_as_percent_of_their_mean_size": 15.2}, "B2GP-PLYP-D3(BJ) against ωB97M-V": {"on_each_member's_sign": {"agree": 6, "disagree": 0}, "on_each_pair's_order": {"agree": 15, "disagree": 0}, "mean_difference": 0.122, "mean_absolute_difference_as_percent_of_the_mean_size": 17.2, "mean_absolute_difference_in_changes_between_members_as_percent_of_their_mean_size": 7.7}, "CCSD(T) against ωB97M-V": {"on_each_member's_sign": {"agree": 6, "disagree": 0}, "on_each_pair's_order": {"agree": 15, "disagree": 0}, "mean_difference": 0.00667, "mean_absolute_difference_as_percent_of_the_mean_size": 3.8, "mean_absolute_difference_in_changes_between_members_as_percent_of_their_mean_size": 3.9}}}]}